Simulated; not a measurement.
{"formula": "FeRh2Cu", "space_group": "P4/mmm", "property": "magnetic moments under pressure", "method": {"name": "r²SCAN, from cells of slightly less and more volume with the shape and atoms relaxed, at 0 K", "program": "dft", "known_error": "In our tests of r²SCAN on three strongly magnetic metals, the net moment's fall with pressure was within 12% of the measured one in two of them, but three times too small in YFe₂, and in 29 crystals whose d ln m/d ln V was 1 or more, another meta-GGA found no magnetic order in half, and typically differed by a factor of two in the rest."}, "notes": ["The remaining notes are on the crystal's structure and ground state.", "r²SCAN puts the magnetic metals Cr, Fe and Co too low in energy beside many of their compounds, so one that has been made can seem unstable, most of all where that element is among its competing phases.", "r²SCAN can give a metal moments that are too large, or that the real one lacks, and can choose the wrong order."], "caution": "The crystal's structure or ground state is in some doubt; see the notes after the results.", "structure": {"cell": {"a": 2.999, "c": 5.799}, "sites": [["Fe", "1a", 0, 0, 0], ["Rh", "2h", 0.5, 0.5, 0.2492], ["Cu", "1b", 0, 0, 0.5]], "relaxed_in": "r²SCAN", "starting_structure": "a calculated one from the Alexandria database"}, "values": {"log_moment_slope_with_log_volume": 0.6, "hydrostatic_bulk_modulus_GPa": 207}, "ground_state": {"method": "r²SCAN", "program": "dft", "energy_above_hull_meV_per_atom": 44, "magnetic_order": "antiferromagnetic"}, "notes_on_the_results": {"notes": ["With 2% less and more volume (steps of 0.02 in ln V), and the shape and atoms relaxed, in the same magnetic order, the pressure changes by +4.36 and −3.92 GPa, which is a bulk modulus of 207 GPa. Each 1% of volume changes a by 0.26% and c by 0.48%.", "The integral of the spin density's size, which is 1.33 μB per atom, changes by −1.22% when squeezed and by +1.17% when stretched, so d ln m/d ln V is 0.60.", "The remaining notes are on the crystal's structure and ground state.", "The ground state leaves out spin–orbit coupling, which is strong on Rh, and can change or remove the moments, and with them the order and any gap."]}, "run_times": {"this_property": ["r²SCAN relaxation in a fixed cell, 5 runs (16 atoms, 576 k-points, spin-polarised): from 52 s (3 steps) to 1.9 min (4 steps) on 16 vCPUs (Intel Xeon), summing to 6.6 min."]}}